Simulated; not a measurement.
{"formula": "EuNi2Ga3", "space_group": "Cmcm", "property": "altermagnetism and spin splitting", "method": {"name": "r²SCAN", "program": "dft", "known_error": "Its classing of a given order agreed with a second analysis for all 137 antiferromagnets in our tests, so it is as sure as the calculated order and structure."}, "notes": ["The remaining notes are on the crystal's structure and ground state.", "r²SCAN puts Eu's filled 4f levels too high, which narrows the gap of a compound of divalent Eu or closes it, and its volume can be 5% too small.", "r²SCAN can choose the wrong magnetic order in a metal."], "structure": {"cell": {"a": 10.007, "b": 7.738, "c": 5.094}, "sites": [["Eu", "4c", 0, 0.1555, 0.25], ["Ni", "8e", 0.2965, 0, 0], ["Ga", "4c", 0, 0.5612, 0.25], ["Ga", "8g", 0.193, 0.779, 0.25]], "relaxed_in": "r²SCAN", "starting_structure": "a calculated one from the Materials Project"}, "values": {"is_altermagnet": false, "largest_spin_moment_within_a_sphere_μB": 6.81}, "ground_state": {"method": "r²SCAN", "program": "dft", "energy_above_hull_meV_per_atom": 0, "magnetic_order": "antiferromagnetic"}, "notes_on_the_results": {"notes": ["In the calculated order, spins are parallel out to 5.09 Å, and opposed in all of the Eu–Eu pairs at 5.80 Å and in none at 5.91 Å. The real crystal's pattern can be another.", "It isn't an altermagnet, since a translation takes one spin's atoms to the other's, which makes the two spins' bands the same at every k-point. None of the orders that were searched is one."]}}